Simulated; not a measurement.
{"formula": "CsTl2CrCl6", "space_group": "P2_1/c", "property": "Bader charges", "method": {"name": "r²SCAN+U+rVV10 (U = 1 eV on Cr), with Bader's analysis of the density", "program": "our DFT code", "known_error": "In our tests on over 100 crystals, our DFT code's and VASP's mean charges of an element differed by 0.01 e in the median, and by about 0.3 e at most, in perchlorates, where our DFT code's match a calculation with all the electrons."}, "notes": ["A Bader charge is not an oxidation state: in a salt it's usually smaller, and in an alloy it also counts how the atoms share the space.", "Our own script averages the atoms' charges, and gives any maximum of the density on a bond between two like atoms of a non-metal or metalloid to those atoms.", "The values leave out spin–orbit coupling.", "The remaining notes are on the crystal's structure and ground state.", "In our tests on five chlorides and bromides, the gap in r²SCAN with a U was up to 1.5 eV too narrow.", "r²SCAN+U+rVV10 can choose the wrong magnetic order, or give one to a crystal that really has none."], "caution": "The crystal's structure or ground state is in some doubt; see the notes after the results.", "structure": {"cell": {"a": 6.99, "b": 8.48, "c": 11.571, "beta": 121.15}, "sites": [["Cs", "2a", 0, 0, 0], ["Tl", "4e", 0.2142, 0.0566, 0.7451], ["Cr", "2d", 0.5, 0, 0.5], ["Cl", "4e", 0.1904, 0.1432, 0.4763], ["Cl", "4e", 0.2594, 0.713, 0.8782], ["Cl", "4e", 0.4456, 0.1139, 0.2992]], "relaxed_in": "r²SCAN+U+rVV10 (U = 1 eV on Cr)", "starting_structure": "a calculated one from the Alexandria database"}, "values": {"mean_charges_e": {"Cs": 0.88, "Tl": 0.74, "Cr": 1.67, "Cl": -0.67}, "mean_basin_volumes_Å3": {"Cs": 38.8, "Tl": 31.5, "Cr": 9.2, "Cl": 30.1}}, "ground_state": {"method": "r²SCAN+U+rVV10", "program": "our DFT code", "energy_above_hull_meV_per_atom": 49, "magnetic_order": "ferromagnetic", "kind_of_order_is_decided_in_this_method": false}, "notes_on_the_results": {"notes": ["The remaining notes are on the crystal's structure and ground state.", "The magnetic order is undecided, since the lowest states are too close to rank with confidence.", "The gap depends on the order: in r²SCAN+U+rVV10 and on the same k-points, another state, with opposed spins and no net moment, has a gap that is 0.18 eV wider."]}, "run_times": {"this_property": ["Our DFT code, r²SCAN+U+rVV10 single point with Bader charges (20 atoms, 72 k-points, spin-polarised): 49 s on 16 vCPUs (Intel Xeon)."]}}